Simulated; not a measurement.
{"formula": "Rb3PaS8", "space_group": "I-42m", "property": "relaxed structure and formation energy", "method": {"name": "r²SCAN+rVV10", "program": "dft", "known_error": "On compounds of Pa to Cm in our tests, with or without rVV10, it missed over 50 measured formation enthalpies by 0.07 to 0.08 eV per atom and 147 volumes by 2.2% on average. Its competing phases and elements may have used any of our builds. Put on one zero, their energies agreed within 0.13 meV per atom in nine of ten, but about one magnetic run in fifty ended in another state."}, "notes": ["A learned potential took the relaxation's first steps, and DFT finished it. No distortion of lower symmetry was looked for, except any that an order of spins or orbitals brings, so the crystal may be unstable against one.", "The values with spin–orbit coupling rest on a further run, with no atom moved. All the others leave it out. With Pa to Cm we haven't tested the coupling's effect on the formation energy against measurement, and it can differ much between functionals and between programs.", "The hull is built from a list of measured and predicted phases of these elements, in the same method. Most of those were relaxed by a learned potential and then loosely by DFT, which in a few left the potential's cell as it was.", "In our tests the cohesive energies of Th to Cm missed by up to 1 eV per atom.", "A label such as Rb1 counts that element's sites, in the structure's order.", "The formation energy is relative to bcc Rb, tetragonal Pa and orthorhombic S₈.", "Our list of phases has no other structure of this formula, so none was compared.", "Few compounds of Pa have been made, so a missing competing phase is likelier than usual.", "Protactinium has no stable isotope, so this crystal is radioactive.", "The gap in r²SCAN+rVV10 is typically 20 to 30% too narrow, by our tests.", "With spin–orbit coupling a gap in r²SCAN+rVV10 is usually too narrow, so it needn't be nearer the real one than the gap without."], "values": {"formation_energy_eV_per_atom": -1.195, "energy_above_hull_meV_per_atom": 0, "cohesive_energy_eV_per_atom": 4.03, "band_gap_eV": 1.79, "gap_is_direct": false, "least_direct_gap_eV": 1.85, "density_g_per_cm3": 3.54, "volume_Å3_per_atom": 29.05, "magnetic_order": "none", "formation_energy_with_spin_orbit_eV_per_atom": -1.199, "band_gap_with_spin_orbit_eV": 1.59, "least_direct_gap_with_spin_orbit_eV": 1.61, "dimensions_of_bonding": 3, "is_polar": false, "nearest_neighbours_Å": {"S–S": 2.09, "Pa–S": 2.69, "Rb–S": 3.23}, "neighbours": {"Rb1": "8 S (4 at 3.23 and 4 at 3.33 Å)", "Rb2": "12 S (4 at 3.30, 4 at 3.74 and 4 at 4.00 Å)", "Pa": "8 S (4 at 2.69 and 4 at 2.72 Å)", "S1": "1 S at 2.09 Å, 1 Pa at 2.69 Å and 3 Rb (1 at 3.23 and 2 at 3.30 Å)", "S2": "1 S at 2.09 Å, 1 Pa at 2.72 Å and 5 Rb (1 at 3.33, 2 at 3.74 and 2 at 4.00 Å)"}, "lowest_mixture_of_other_formulas": [{"formula": "Rb2S5", "space_group": "P2_12_12_1", "share_of_atoms": 0.583, "formation_energy_eV_per_atom": -0.74, "structure_is_from": "the Materials Project"}, {"formula": "RbPaS3", "space_group": "Pm-3m", "share_of_atoms": 0.417, "formation_energy_eV_per_atom": -1.804, "structure_is_from": "OQMD"}], "energy_above_that_mixture_meV_per_atom": -12}, "structure": {"cell": {"a": 8.537, "c": 9.566}, "sites": [["Rb", "2a", 0, 0, 0], ["Rb", "4d", 0, 0.5, 0.25], ["Pa", "2b", 0, 0, 0.5], ["S", "8i", 0.1432, 0.1432, 0.2851], ["S", "8i", 0.2244, 0.2244, 0.4782]], "relaxed_in": "r²SCAN+rVV10", "before_relaxation": {"source": "a guess, made by putting other elements into another crystal's structure, and relaxing or resizing it with learned potentials", "space_group": "I-42m", "cell": {"a": 8.717, "c": 9.842}, "sites": [["Rb", "2a", 0, 0, 0], ["Rb", "4d", 0, 0.5, 0.25], ["Pa", "2b", 0, 0, 0.5], ["S", "8i", 0.1429, 0.1429, 0.2927], ["S", "8i", 0.2207, 0.2207, 0.4811]]}}, "notes_on_the_results": {"notes": ["The relaxed crystal is itself among the listed phases, one built by analogy with a form of Rb₃PaSe₈.", "No moments survive from a start with parallel spins.", "The band gap is indirect, from the zone-boundary point k = (0.5, 0.5, 0) to the zone-boundary point k = (0.5, 0, 0.5). The least direct gap lies at the zone-boundary point k = (0.5, 0.5, 0). Here k is in the reciprocal axes of the conventional cell."]}, "run_times": {"relaxation_and_ground_state": ["The learned potential PET-MAD, first guess at the structure, which DFT may not use (12 atoms): 10 s on 4 vCPUs (Intel Xeon).", "r²SCAN+rVV10 single point, 3 runs (12 atoms): from 7 s (16 k-points) to 12 s (3×3×3 k-mesh, spin-polarised) on 4 vCPUs, summing to 29 s.", "r²SCAN+rVV10 relaxation (12 atoms, 3×3×3 k-mesh, 7 steps): 14 s on 4 vCPUs (AMD EPYC).", "r²SCAN+rVV10 single point with band energies (12 atoms, 3×3×3 k-mesh, bands at 38 k-points): 6 s on 16 vCPUs (AMD EPYC).", "r²SCAN+rVV10 single point with band energies (12 atoms, 3×3×3 k-mesh, bands at 22 k-points): 13 s on 4 vCPUs (Intel Xeon).", "r²SCAN+rVV10+SOC single point with band energies, 2 runs (12 atoms, 16 k-points): 9 s (bands at 9 k-points) and 9 s (with a search for the band edges over many further k-points) on 16 vCPUs (AMD EPYC).", "Together these used 11 vCPU-minutes."]}}